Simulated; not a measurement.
{"series": "The ions of M(CO)3(OH2), in the gas", "what_changes": "the central atom, M", "about": "These values are gathered from the members' own records, and the series may have further members that aren't given here. A pair of members is compared in the methods that have both. The methods disagree on it if two put it in opposite orders, each by more than any stated margin, and it's otherwise too close to tell if one is within that margin. Signs are counted likewise. A percentage is null where the mean size is within the margin. Agreement between methods doesn't show that they're right.", "quantities": [{"quantity": "the vertical ionisation energy, in eV", "methods_and_checks": ["Single points in PySCF, in a triple-zeta basis with diffuse functions (quadruple zeta for CCSD(T)), on ωB97X-D3(BJ) structures, with a shared spin–orbit shift and, unless the value is vertical, zero-point energy. A member may never have been made. The check that follows covers only the members that are marked as within it. On 24 measured vertical ionisation energies of transition metals' compounds (d⁰ and d¹⁰ halides and oxides, metallocenes and two carbonyls), ωB97M-V is off by a mean of 0.22 eV (2.3%), which passes the limit of 5% that was set beforehand, as do its trends."], "members": [{"member": "Fe(CO)3(OH2)", "note": "In the reference determinant of CCSD(T), Fe(CO)3(OH2) is a mixture of spins (⟨S²⟩ is 2.55, against 2.00 for a pure triplet), which makes CCSD(T) and B2GP-PLYP-D3(BJ) less sure.", "ωB97M-V": 6.99, "PBE0-D3(BJ)": 7.22, "r²SCAN-D4": 7.68, "B2GP-PLYP-D3(BJ)": 6.93, "CCSD(T)": 7.25}, {"member": "Ru(CO)3(OH2)", "ωB97M-V": 7.56, "PBE0-D3(BJ)": 7.72, "r²SCAN-D4": 7.84, "B2GP-PLYP-D3(BJ)": 8.07, "CCSD(T)": 7.84}, {"member": "Ni(CO)3(OH2)", "note": "ωB97M-V is 0.61 eV from CCSD(T) for this value, so the main value is unsure. CCSD(T) is unsure, since its triples move it by 1.04 eV for this value. Its own record has more doubts.", "ωB97M-V": 7.55, "PBE0-D3(BJ)": 7.72, "r²SCAN-D4": 8.25, "CCSD(T)": 8.16}]}, {"quantity": "the adiabatic ionisation energy, in eV", "methods_and_checks": ["Single points in PySCF, in a triple-zeta basis with diffuse functions (quadruple zeta for CCSD(T)), on ωB97X-D3(BJ) structures, with a shared spin–orbit shift and, unless the value is vertical, zero-point energy. A member may never have been made. Each ion has the lowest form that any start reached. Other isomers weren't searched for, and may lie lower. The check that follows covers only the members that are marked as within it. On 23 measured adiabatic ionisation energies of transition metals' compounds (small oxides, carbonyls, Cp compounds and three monofluorides), ωB97M-V is off by a mean of 0.22 eV (2.9%), which passes the limit of 5% that was set beforehand, as do its trends."], "members": [{"member": "Fe(CO)3(OH2)", "note": "The methods disagree on the spin of Fe(CO)3(OH2)⁺: the doublet is lower in r²SCAN-D4, by up to 0.18 eV. The relaxed Fe(CO)3(OH2)⁺ is taken as the quartet in every method. ωB97M-V is 0.60 eV from CCSD(T) for this value, so the main value is unsure. Its own record has more doubts.", "ωB97M-V": 6.08, "PBE0-D3(BJ)": 6.51, "r²SCAN-D4": 7.23, "B2GP-PLYP-D3(BJ)": 6.27, "CCSD(T)": 6.68}, {"member": "Ru(CO)3(OH2)", "note": "ωB97M-V is 0.38 eV from CCSD(T) for this value, so the main value is unsure.", "ωB97M-V": 6.59, "PBE0-D3(BJ)": 6.88, "r²SCAN-D4": 7.11, "B2GP-PLYP-D3(BJ)": 7.25, "CCSD(T)": 6.97}, {"member": "Ni(CO)3(OH2)", "note": "ωB97M-V is 0.77 eV from CCSD(T) for this value, so the main value is unsure. CCSD(T) is unsure, since its triples move it by 1.21 eV for this value. Its own record has more doubts.", "ωB97M-V": 6.77, "PBE0-D3(BJ)": 7.06, "r²SCAN-D4": 7.83, "B2GP-PLYP-D3(BJ)": 8.97, "CCSD(T)": 7.53}], "agreement": {"margin": 0.05, "all methods": {"on_each_member's_sign": {"agree": 3, "disagree": 0}, "on_each_pair's_order": {"agree": 2, "disagree": 1}}, "PBE0-D3(BJ) against ωB97M-V": {"on_each_member's_sign": {"agree": 3, "disagree": 0}, "on_each_pair's_order": {"agree": 3, "disagree": 0}, "mean_difference": 0.337, "mean_absolute_difference_as_percent_of_the_mean_size": 5.2, "mean_absolute_difference_in_changes_between_members_as_percent_of_their_mean_size": 20.3}, "r²SCAN-D4 against ωB97M-V": {"on_each_member's_sign": {"agree": 3, "disagree": 0}, "on_each_pair's_order": {"agree": 2, "disagree": 1}, "mean_difference": 0.91, "mean_absolute_difference_as_percent_of_the_mean_size": 14.0, "mean_absolute_difference_in_changes_between_members_as_percent_of_their_mean_size": 91.3}, "B2GP-PLYP-D3(BJ) against ωB97M-V": {"on_each_member's_sign": {"agree": 3, "disagree": 0}, "on_each_pair's_order": {"agree": 3, "disagree": 0}, "mean_difference": 1.02, "mean_absolute_difference_as_percent_of_the_mean_size": 15.7, "mean_absolute_difference_in_changes_between_members_as_percent_of_their_mean_size": 291.3}, "CCSD(T) against ωB97M-V": {"on_each_member's_sign": {"agree": 3, "disagree": 0}, "on_each_pair's_order": {"agree": 3, "disagree": 0}, "mean_difference": 0.58, "mean_absolute_difference_as_percent_of_the_mean_size": 9.0, "mean_absolute_difference_in_changes_between_members_as_percent_of_their_mean_size": 55.1}}}, {"quantity": "the adiabatic electron affinity, in eV", "methods_and_checks": ["Single points in PySCF, in a triple-zeta basis with diffuse functions (quadruple zeta for CCSD(T)), on ωB97X-D3(BJ) structures, with a shared spin–orbit shift and, unless the value is vertical, zero-point energy. A member may never have been made. Each ion has the lowest form that any start reached. Other isomers weren't searched for, and may lie lower. The check that follows covers only the members that are marked as within it. On 36 measured adiabatic electron affinities of transition metals' compounds (mostly oxides and carbonyls, with only two halides), ωB97M-V is off by a mean of 0.20 eV (9.8%), which passes the limit of 12% that was set beforehand, as do its trends."], "members": [{"member": "Fe(CO)3(OH2)", "note": "Fe(CO)3(OH2)⁻ has 1 stretched or broken Fe–O bond (2.97 Å). Without the long bond, its pieces are C3FeO3 (Hirshfeld charge -0.98) and OH2 (Hirshfeld charge -0.02). So this value isn't comparable with an intact ion's. The methods disagree on the spin of Fe(CO)3(OH2)⁻: the quartet is lower in B2GP-PLYP-D3(BJ), by up to 0.68 eV. The relaxed Fe(CO)3(OH2)⁻ is taken as the doublet in every method. The double hybrid lies 0.89 eV outside the other functionals' range for this value. Either side may be wrong, as where one determinant describes a species badly. Its own record has more doubts.", "ωB97M-V": 0.92, "PBE0-D3(BJ)": 1.14, "r²SCAN-D4": 1.4, "B2GP-PLYP-D3(BJ)": 0.03, "CCSD(T)": 1.19}, {"member": "Ru(CO)3(OH2)", "note": "Ru(CO)3(OH2)⁻ has 1 stretched or broken Ru–O bond (3.59 Å). Without the long bond, its pieces are C3O3Ru (Hirshfeld charge -0.91) and OH2 (Hirshfeld charge -0.09). So this value isn't comparable with an intact ion's.", "ωB97M-V": 1.05, "PBE0-D3(BJ)": 1.27, "r²SCAN-D4": 1.38, "B2GP-PLYP-D3(BJ)": 1.32, "CCSD(T)": 1.17}, {"member": "Ni(CO)3(OH2)", "note": "Ni(CO)3(OH2)⁻ has 1 stretched or broken Ni–O bond (3.36 Å). Without the long bond, its pieces are C3NiO3 (Hirshfeld charge -0.91) and OH2 (Hirshfeld charge -0.08). So this value isn't comparable with an intact ion's. In the reference determinant of B2GP-PLYP-D3(BJ), Ni(CO)3(OH2)⁻ is a mixture of spins (⟨S²⟩ is 0.97, against 0.75 for a pure doublet), which makes B2GP-PLYP-D3(BJ) less sure.", "ωB97M-V": 1.08, "PBE0-D3(BJ)": 1.39, "r²SCAN-D4": 1.49, "B2GP-PLYP-D3(BJ)": 0.87, "CCSD(T)": 1.09}], "agreement": {"margin": 0.05, "all methods": {"on_each_member's_sign": {"agree": 2, "disagree": 0, "too_close_to_tell": 1}, "on_each_pair's_order": {"agree": 0, "disagree": 2, "too_close_to_tell": 1}}, "PBE0-D3(BJ) against ωB97M-V": {"on_each_member's_sign": {"agree": 3, "disagree": 0}, "on_each_pair's_order": {"agree": 2, "disagree": 0, "too_close_to_tell": 1}, "mean_difference": 0.25, "mean_absolute_difference_as_percent_of_the_mean_size": 24.6, "mean_absolute_difference_in_changes_between_members_as_percent_of_their_mean_size": 56.2}, "r²SCAN-D4 against ωB97M-V": {"on_each_member's_sign": {"agree": 3, "disagree": 0}, "on_each_pair's_order": {"agree": 1, "disagree": 0, "too_close_to_tell": 2}, "mean_difference": 0.407, "mean_absolute_difference_as_percent_of_the_mean_size": 40.0, "mean_absolute_difference_in_changes_between_members_as_percent_of_their_mean_size": 93.8}, "B2GP-PLYP-D3(BJ) against ωB97M-V": {"on_each_member's_sign": {"agree": 2, "disagree": 0, "too_close_to_tell": 1}, "on_each_pair's_order": {"agree": 2, "disagree": 0, "too_close_to_tell": 1}, "mean_difference": -0.277, "mean_absolute_difference_as_percent_of_the_mean_size": 44.9, "mean_absolute_difference_in_changes_between_members_as_percent_of_their_mean_size": 725.0}, "CCSD(T) against ωB97M-V": {"on_each_member's_sign": {"agree": 3, "disagree": 0}, "on_each_pair's_order": {"agree": 0, "disagree": 1, "too_close_to_tell": 2}, "mean_difference": 0.133, "mean_absolute_difference_as_percent_of_the_mean_size": 13.1, "mean_absolute_difference_in_changes_between_members_as_percent_of_their_mean_size": 162.5}}}, {"quantity": "the peak of the total cross section for ionisation by electrons, in Å²", "methods_and_checks": ["The binary-encounter-Bethe (BEB) model, on PySCF's Hartree–Fock orbitals with its threshold moved to DFT's ionisation energy, or on G₀W₀'s levels from ωB97X-D3(BJ). Both have core potentials beyond Ne. On 1 measured peak cross section of a transition metal's compound, BEB on Hartree–Fock's levels is off by 0.30 Å² (2.0%), but that is too few to judge."], "members": [{"member": "Fe(CO)3(OH2)", "note": "In the reference determinant of CCSD(T), Fe(CO)3(OH2) is a mixture of spins (⟨S²⟩ is 2.55, against 2.00 for a pure triplet), which makes CCSD(T) and B2GP-PLYP-D3(BJ) less sure.", "BEB on Hartree–Fock's levels": 13.1, "BEB on G₀W₀'s levels": 16.8}, {"member": "Ru(CO)3(OH2)", "BEB on Hartree–Fock's levels": 16.3, "BEB on G₀W₀'s levels": 18.8}, {"member": "Ni(CO)3(OH2)", "BEB on Hartree–Fock's levels": 13.2, "BEB on G₀W₀'s levels": 16.2}], "agreement": {"BEB on G₀W₀'s levels against BEB on Hartree–Fock's levels": {"on_each_member's_sign": {"agree": 3, "disagree": 0}, "on_each_pair's_order": {"agree": 2, "disagree": 1}, "mean_difference": 3.07, "mean_absolute_difference_as_percent_of_the_mean_size": 21.6, "mean_absolute_difference_in_changes_between_members_as_percent_of_their_mean_size": 37.5}}}, {"quantity": "the mean static electronic polarisability, in Å³", "methods_and_checks": ["ωB97M-V without its VV10 term, in PySCF, with all electrons in x2c-TZVPPall and diffuse functions. The polarisability is the electronic part alone, from the dipole in small static fields. The check that follows covers only the members that are marked as within it. On 16 measured polarisabilities (of hydrides, halides, three metallocenes and OsO4), ωB97M-V is off by a mean of 0.31 Å³ (3.6%), which passes the limit of 6% that was set beforehand, as do its trends."], "members": [{"member": "Fe(CO)3(OH2)", "note": "In the reference determinant of CCSD(T), Fe(CO)3(OH2) is a mixture of spins (⟨S²⟩ is 2.55, against 2.00 for a pure triplet), which makes CCSD(T) and B2GP-PLYP-D3(BJ) less sure.", "ωB97M-V": 13.0}, {"member": "Ru(CO)3(OH2)", "ωB97M-V": 14.0}, {"member": "Ni(CO)3(OH2)", "ωB97M-V": 12.2}]}]}